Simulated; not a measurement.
{"formula": "(C8H14N2)Br2", "space_group": "P-1", "property": "relaxed structure and formation energy", "method": {"name": "r²SCAN+rVV10", "program": "dft", "known_error": "On molecular and organic crystals with hydrogen in our tests, none with a Hubbard U, it put 14 formation energies 0.1 eV per atom below their measured enthalpies, and made volumes 5% too small, on average. Its competing phases and elements may have used any of our builds. Put on one zero, their energies agreed within 0.13 meV per atom in nine of ten, but about one magnetic run in fifty ended in another state."}, "notes": ["The hull is built from a list of measured and predicted phases of these elements, in the same method. Most of those were relaxed by a learned potential and then loosely by DFT, which in a few left the potential's cell as it was.", "The formation energy leaves out zero-point energy, which matters with so much hydrogen, and in our tests those of compounds rich in N–H bonds lay 0.06 to 0.19 eV per atom below their measured enthalpies.", "The cohesive energy is relative to free atoms, and not to free molecules.", "An organic compound can lie far above the hull and still keep, since its bonds change only over high barriers.", "A label such as C1 counts that element's sites, in the structure's order.", "The formation energy is relative to graphite, H₂ molecules, N₂ molecules and solid Br₂.", "Our list of phases has no other structure of this formula, so none was compared.", "In a crystal of molecules, the gap in r²SCAN+rVV10 was typically 35 to 45% narrower than by G₀W₀ in our tests."], "structure": {"cell": {"a": 4.304, "b": 5.945, "c": 10.347, "alpha": 101.61, "beta": 100.13, "gamma": 96.54}, "sites": [["C", "2i", 0.039, 0.2371, 0.0553], ["C", "2i", 0.1193, 0.9189, 0.8848], ["C", "2i", 0.1573, 0.1566, 0.9409], ["C", "2i", 0.2499, 0.8344, 0.7617], ["H", "2i", 0.0863, 0.0274, 0.3635], ["H", "2i", 0.0733, 0.4218, 0.1003], ["H", "2i", 0.1195, 0.791, 0.5518], ["H", "2i", 0.1688, 0.3175, 0.3798], ["H", "2i", 0.2824, 0.278, 0.8946], ["H", "2i", 0.3117, 0.6603, 0.7563], ["H", "2i", 0.4585, 0.9547, 0.7593], ["N", "2i", -0.0121, 0.1788, 0.3651], ["Br", "2i", 0.3658, 0.7027, 0.3707]], "relaxed_in": "r²SCAN+rVV10", "before_relaxation": {"source": "a measured one from the Crystallography Open Database", "space_group": "P-1", "cell": {"a": 4.446, "b": 6.033, "c": 10.347, "alpha": 101.9, "beta": 99.79, "gamma": 94.29}, "sites": [["C", "2i", 0.0433, 0.2298, 0.0582], ["C", "2i", 0.1089, 0.9184, 0.8826], ["C", "2i", 0.1526, 0.1507, 0.9421], ["C", "2i", 0.2321, 0.8348, 0.7563], ["H", "2i", 0.0668, 0.0525, 0.3698], ["H", "2i", 0.0724, 0.385, 0.0972], ["H", "2i", 0.073, 0.7606, 0.5607], ["H", "2i", 0.1628, 0.2845, 0.3646], ["H", "2i", 0.2553, 0.2524, 0.9035], ["H", "2i", 0.3057, 0.6879, 0.7583], ["H", "2i", 0.4048, 0.9407, 0.7534], ["N", "2i", 0.005, 0.188, 0.3667], ["Br", "2i", 0.3566, 0.7034, 0.371]]}}, "values": {"formation_energy_eV_per_atom": -0.242, "energy_above_hull_meV_per_atom": 109, "cohesive_energy_eV_per_atom": 4.36, "band_gap_eV": 3.89, "gap_is_direct": true, "least_direct_gap_eV": 3.89, "density_g_per_cm3": 1.96, "volume_Å3_per_atom": 9.7, "magnetic_order": "none", "dimensions_of_bonding": 0, "is_polar": false, "nearest_neighbours_Å": {"H–N": 1.03, "C–H": 1.08, "C–C": 1.39, "H–Br": 2.31}, "neighbours": {"C1 and C3": "1 H at 1.08 to 1.09 Å and 2 C at 1.39 Å (C–C–C 120°)", "C2": "3 C (2 at 1.39 and 1 at 1.50 Å)", "C4": "2 H at 1.09 Å (110° apart), 1 N at 1.50 Å and 1 C at 1.50 Å (N–C–C 112°)", "H1, H3 and H4": "1 N at 1.03 to 1.04 Å, facing 1 Br at 2.31 to 2.39 Å (N–H···Br 153 to 176°)", "H2, H5, H6 and H7": "1 C at 1.08 to 1.09 Å", "N": "3 H (1 at 1.03 and 2 at 1.04 Å) and 1 C at 1.50 Å", "Br": "3 H (1 at 2.31, 1 at 2.38 and 1 at 2.39 Å)"}, "lowest_mixture_of_other_formulas": [{"formula": "NH4Br", "space_group": "P-43m", "share_of_atoms": 0.462, "formation_energy_eV_per_atom": -0.6, "structure_is_from": "the Materials Project"}, {"formula": "CH4", "space_group": "I-43m", "share_of_atoms": 0.288, "formation_energy_eV_per_atom": -0.258, "structure_is_from": "the Materials Project"}, {"formula": "C", "share_of_atoms": 0.25}], "energy_above_that_mixture_meV_per_atom": 109}, "measured": ["Measured at an unlisted temperature: a = 4.446 Å, b = 6.033 Å, c = 10.347 Å, α = 101.90°, β = 99.79° and γ = 94.29° (Zhang and Han, Acta Crystallographica E, 2010; COD 2226660). The relaxed volume is 5.1% smaller. In the measured cell, the relaxed fractional coordinates put every atom but H within 0.09 Å of its measured place, and every H within 0.31 Å. A measured place of H is often rough, above all where it was found with X-rays, which hardly see H and put it too near the atom that it is bonded to.", "Measured: volume 10.23 Å³/atom (293 K, diffraction)."], "notes_on_the_results": {"notes": ["DFT reaches this structure both by itself and after a learned potential has taken the relaxation's first steps. No distortion of lower symmetry was looked for, except any that an order of spins or orbitals brings, so the crystal may be unstable against one.", "Its volume ends 5% smaller than in the measured structure from which it began. The calculation leaves out thermal and zero-point expansion.", "The strongest bonds, judged by their lengths, form separate C₈H₁₄N₂ groups and single Br atoms, and the shortest contact between those is H–Br at 2.31 Å. Between atoms other than H it is N–Br at 3.33 Å.", "No moments survive from a start with parallel spins.", "The band gap is direct, at the zone-boundary point k = (0, 0, 0.5). The conduction bands are as low at the zone-boundary point k = (0, 0.5, 0), to within 0.01 eV. Here k is in the reciprocal axes of the conventional cell."]}, "run_times": {"relaxation_and_ground_state": ["The learned potential PET-MAD, first guess at the structure, which DFT may not use (26 atoms): 15 s on 4 vCPUs (AMD EPYC).", "r²SCAN+rVV10 single point, 2 runs (26 atoms, 40 k-points, spin-polarised): 7 s each on 16 vCPUs (AMD EPYC).", "r²SCAN+rVV10 relaxation, 4 runs (26 atoms): from 10 s (30 k-points, 7 steps) to 19 s (40 k-points, 12 steps) on 16 vCPUs (AMD EPYC), summing to 53 s.", "r²SCAN+rVV10 single point with band energies, 3 runs (26 atoms, 40 k-points): from 5 s (bands at 152 k-points) to 6 s (bands at 44 k-points) on 16 vCPUs (AMD EPYC), summing to 16 s.", "Together these used 23 vCPU-minutes."]}}